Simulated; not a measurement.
{"series": "Loss of PH3 from M(CO)5(PH3) as a neutral molecule, in the gas", "what_changes": "the central atom, M", "about": "These values are gathered from the members' own records, and the series may have further members that aren't given here. A pair of members is compared in the methods that have both. The methods disagree on it if two put it in opposite orders, each by more than any stated margin, and it's otherwise too close to tell if one is within that margin. Signs are counted likewise. A percentage is null where the mean size is within the margin. Agreement between methods doesn't show that they're right.", "quantities": [{"quantity": "the reaction's enthalpy at 298 K, in kJ/mol", "methods_and_checks": ["Single points, in Gaussian bases, on PBE0-D3(BJ) structures, with shared vibrational and spin–orbit terms. CCSD(T) is in a triple-zeta basis, with MP2's correction to quadruple zeta. A member may never have been made. The check that follows covers only the members that are marked as within it. On 25 measured binding enthalpies of neutral ligands (mostly CO on transition metals, and amines and ethers on group 13), ωB97M-V is off by a mean of 13 kJ/mol (12%), and misses the marks that were set beforehand."], "members": [{"member": "Cr(CO)5(PH3)", "note": "It's within the check. The DFT code warned of Cr(CO)5(PH3) in CCSD(T) (failed full ci check), so that method's value is less sure.", "ωB97M-V": 138.7, "PBE0-D3(BJ)": 155.9, "r²SCAN-D4": 149.9, "ωB97M(2)": 169.7, "CCSD(T)": 155.8}, {"member": "Mo(CO)5(PH3)", "note": "It's within the check.", "ωB97M-V": 136.0, "PBE0-D3(BJ)": 145.6, "r²SCAN-D4": 135.6, "ωB97M(2)": 149.1, "CCSD(T)": 143.0}, {"member": "W(CO)5(PH3)", "note": "It's within the check.", "ωB97M-V": 161.8, "PBE0-D3(BJ)": 169.6, "r²SCAN-D4": 159.3, "ωB97M(2)": 173.1, "CCSD(T)": 163.1}], "agreement": {"margin": 4.0, "all methods": {"on_each_member's_sign": {"agree": 3, "disagree": 0}, "on_each_pair's_order": {"agree": 1, "disagree": 0, "too_close_to_tell": 2}}, "PBE0-D3(BJ) against ωB97M-V": {"on_each_member's_sign": {"agree": 3, "disagree": 0}, "on_each_pair's_order": {"agree": 2, "disagree": 0, "too_close_to_tell": 1}, "mean_difference": 11.5, "mean_absolute_difference_as_percent_of_the_mean_size": 7.9, "mean_absolute_difference_in_changes_between_members_as_percent_of_their_mean_size": 36.4}, "r²SCAN-D4 against ωB97M-V": {"on_each_member's_sign": {"agree": 3, "disagree": 0}, "on_each_pair's_order": {"agree": 2, "disagree": 0, "too_close_to_tell": 1}, "mean_difference": 2.77, "mean_absolute_difference_as_percent_of_the_mean_size": 3.2, "mean_absolute_difference_in_changes_between_members_as_percent_of_their_mean_size": 53.1}, "ωB97M(2) against ωB97M-V": {"on_each_member's_sign": {"agree": 3, "disagree": 0}, "on_each_pair's_order": {"agree": 1, "disagree": 0, "too_close_to_tell": 2}, "mean_difference": 18.5, "mean_absolute_difference_as_percent_of_the_mean_size": 12.7, "mean_absolute_difference_in_changes_between_members_as_percent_of_their_mean_size": 76.4}, "CCSD(T) against ωB97M-V": {"on_each_member's_sign": {"agree": 3, "disagree": 0}, "on_each_pair's_order": {"agree": 2, "disagree": 0, "too_close_to_tell": 1}, "mean_difference": 8.47, "mean_absolute_difference_as_percent_of_the_mean_size": 5.8, "mean_absolute_difference_in_changes_between_members_as_percent_of_their_mean_size": 61.2}}}, {"quantity": "the length of the bond that breaks, in Å", "methods_and_checks": ["Relaxed in PBE0-D3(BJ), in the DFT code. On 33 measured gas-phase bond lengths, PBE0-D3(BJ) is off by a mean of 0.009 Å (0.5%), and passes the marks that were set beforehand."], "members": [{"member": "Cr(CO)5(PH3)", "PBE0-D3(BJ)": 2.313}, {"member": "Mo(CO)5(PH3)", "PBE0-D3(BJ)": 2.482}, {"member": "W(CO)5(PH3)", "PBE0-D3(BJ)": 2.474}]}]}